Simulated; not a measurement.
{"formula": "Mn2CoZnN", "space_group": "P4/mmm", "property": "optical response and colour of a metal", "method": {"name": "r²SCAN", "program": "dft", "known_error": "In our tests on 21 metals, its reflectance near 633 nm missed the measured one by 4 percentage points in the median, but by 19 to 28 in copper, TiN and AuAl₂, and in an earlier test by 38 in VN."}, "notes": ["The spectrum is that of independent particles, without local fields or spin–orbit coupling. The free electrons' damping isn't calculated, but taken as 0.1 eV. The transitions between bands are smeared by 0.1 eV, and their lifetimes, which would smooth peaks and dips, are left out.", "A reflectance is a flat surface's at normal incidence, and the colour is that of its mirror reflection in daylight. They and ε are means over polarisations. The film is free-standing and has that mean ε, and the sunlight is AM1.5G. The sphere is far smaller than the wavelength, and a value for a range is a mean over photon energy.", "These are the figures of the magnetic order that is given, and can change much with that order. The plasma energy and colour can be far off if the moments are false.", "The lowest plasmon is taken as the first energy at which ε₁ rises through zero with an ε₂ under 2, or under 5 if that zero is sharp. The strongest peak of energy loss can lie far higher. Over 8 eV ε₁ often grazes zero, so the plasmon can be many eV wide, and another zero could have counted. Its energy hasn't been tested against measurement.", "The remaining notes are on the crystal's structure and ground state.", "r²SCAN can give a metal moments that are too large, or that the real one lacks, and can choose the wrong order.", "r²SCAN's large moments on Mn made several metals' volumes over 5% too large in our tests."], "caution": "The crystal's structure or ground state is in some doubt; see the notes after the results.", "structure": {"cell": {"a": 3.939, "c": 3.755}, "sites": [["Mn", "2e", 0, 0.5, 0.5], ["Co", "1a", 0, 0, 0], ["Zn", "1c", 0.5, 0.5, 0], ["N", "1b", 0, 0, 0.5]], "relaxed_in": "r²SCAN", "starting_structure": "a calculated one from the Alexandria database"}, "values": {"unscreened_plasma_energy_of_free_electrons_eV": 3.57, "least_unscreened_plasma_energy_over_polarisations_eV": 3.21, "polarisation_of_plasmon_and_onset": "across c", "lowest_plasmon_eV": 14.44, "interband_onset_eV": null, "reflectance_percent": {"450 nm": 40, "550 nm": 45, "633 nm": 50, "650 nm": 51}, "permittivity_at_633_nm": {"ε1": 1.1, "ε2": 17}, "interband_ε2": {"0.5 eV": 46, "0.75 eV": 33, "1 eV": 21, "1.25 eV": 17, "1.5 eV": 16, "2 eV": 16, "3 eV": 11, "5 eV": 9.3}, "colour_CIELAB": {"L*": 73, "a*": 1, "b*": 6, "C*": 6}, "sunlight_absorbed_by_an_opaque_piece_percent": 50, "daylight_through_a_10_nm_film_percent": 32, "width_of_hyperbolic_range_eV": 0.0, "absorption_of_a_small_sphere_in_water_um2_per_um3": {"400 to 700 nm": 17, "700 to 1350 nm": 6.9}, "mean_interband_ε2_from_800_to_2500_nm": 25}, "ground_state": {"method": "r²SCAN", "program": "dft", "energy_above_hull_meV_per_atom": 71, "magnetic_order": "ferromagnetic", "kind_of_order_is_decided_in_this_method": false}, "notes_on_the_results": {"notes": ["The free electrons' plasma energy is 3.57 eV (3.7 across c and 3.2 along c). The plasmon is given for light polarised across c, where the crystal conducts best. That polarisation's ε₁ first rises through zero at 1.15 eV, but with an ε₂ of 22 that is too damped to count as a plasmon. The lowest zero that is sharp, or has little loss, is the plasmon at 14.44 eV.", "Up to 8 eV, the mean ε₂ of the transitions between bands has a local peak of 48 at 0.4 eV. For light polarised across c, the ε₂ of the transitions between bands is already over 1 at 0.3 eV, the lowest energy that is looked at, so no onset is given. A clear window, in which it stays under 1 just above the plasmon, is looked for only where the plasmon lies under 5 eV.", "At 633 nm, by axis, ε is −0.69 + 15i across c and 4.7 + 21i along c. Depending on the polarisation, it reflects 50% across c and 52% along c, a contrast of 2 points.", "The absorption of a small sphere of it in water has no strong, clear peak between 0.5 and 5 eV, but rises to 47 μm² per μm³ by 5 eV. The sphere's plasmon needs ε₁ near −3.5 and a small ε₂.", "From 2.19 eV to 2.52 eV, ε₁ is negative for one polarisation and positive for another, and that is the widest of several such stretches. But to count as hyperbolic it has to be larger in size than ε₂ in both, and no such range is 0.05 eV wide. Within that stretch it comes nearest at 2.40 eV, where ε is 2.2 + 13i across c and −0.62 + 13i along c.", "The remaining notes are on the crystal's structure and ground state.", "The magnetic order is undecided, since the lowest states are too close to rank with confidence."]}, "run_times": {"this_property": ["r²SCAN single point with independent-particle optics (5 atoms, 1,600 k-points, 35 empty bands, k·p interpolation between the k-points, spin-polarised): 58 min on 4 vCPUs (AMD EPYC)."]}}